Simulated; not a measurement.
{"formula": "KOsOCl4", "space_group": "C2/m", "property": "one free layer's structure and bands, and the energy to peel it off the crystal", "method": {"name": "r²SCAN+rVV10, with HSE06 for the gap that is marked so", "program": "dft", "known_error": "Layers with moments or a Hubbard U are all but untested against measurement, and in our tests of r²SCAN+rVV10 on others its exfoliation energies lay within the wide scatter of measurements for three crystals and 35% under the one measurement for a fourth, the gaps of 11 monolayers were on average a fifth narrower than tunnelling spectra give on a substrate (which itself narrows them), and the ionisation energies of three dichalcogenides were within 0.15 eV of the usual values on a substrate, so that with the narrow gaps their affinities came out 0.4 to 0.6 eV too large, while wide-gap BN's ionisation energy was 1.5 eV too small. Those tests were all without HSE06."}, "notes": ["The gap is called direct or indirect in the zone of the layer's magnetic cell.", "Here k is in the reciprocal vectors of the layer's cell.", "The layer's other figures leave out spin–orbit coupling.", "The free layer keeps the order of spins that it has within the crystal, and no other was tried.", "The shortest contact between the crystal's layers is Cl–Cl.", "The layer was relaxed with about 14 Å of vacuum between its images, keeping its symmetry, and wasn't tested for distortions or unstable vibrations. Its cell is converged to about 0.3% by its stress, with any steps made between relaxations in fixed cells.", "The space group and the ground state are the bulk crystal's, as are the sizes of the errors in the later notes, though their warnings about the method hold for the layer too.", "The remaining notes are on the crystal's structure and ground state.", "Without a U, the gap in r²SCAN+rVV10 of a compound with moments on an open d shell can be several times too narrow.", "The magnetic orders were compared without spin–orbit coupling, which is strong on Os, and can change which is lowest.", "r²SCAN+rVV10 can choose the wrong magnetic order, or give one to a crystal that really has none."], "caution": "Some of these results are doubtful; see the notes after them.", "structure": {"free_layer": {"layer_group_in_its_standard_setting": "pmmm", "cell": {"a": 7.471, "b": 8.038, "gamma": 117.69}, "columns": ["element", "x", "y", "height_Å", "moment_within_its_sphere_μB"], "atoms": [["K", 0.0, 0.0, 0.0, 0.0], ["K", 0.5, 0.0, 0.0, 0.0], ["Os", 0.0, 0.5, 0.0, 0.94], ["Os", 0.5, 0.5, 0.0, -0.94], ["O", 0.25, 0.5, 0.0, 0.0], ["O", 0.75, 0.5, 0.0, 0.0], ["Cl", 0.1157, 0.7314, -1.66, 0.05], ["Cl", 0.3843, 0.2686, -1.66, -0.05], ["Cl", 0.6157, 0.7314, -1.66, -0.05], ["Cl", 0.8843, 0.2686, -1.66, 0.05], ["Cl", 0.1157, 0.7314, 1.66, 0.05], ["Cl", 0.3843, 0.2686, 1.66, -0.05], ["Cl", 0.6157, 0.7314, 1.66, -0.05], ["Cl", 0.8843, 0.2686, 1.66, 0.05]], "relaxed_in": "r²SCAN+rVV10"}, "bulk_crystal": {"cell": {"a": 12.131, "b": 3.736, "c": 7.149, "beta": 108.06}, "sites": [["K", "2a", 0, 0, 0], ["Os", "2d", 0, 0.5, 0.5], ["O", "2c", 0, 0, 0.5], ["Cl", "4i", 0.3539, 0, 0.1947], ["Cl", "4i", 0.3599, 0, 0.6613]], "relaxed_in": "r²SCAN+rVV10", "starting_structure": "a calculated one from the Open Quantum Materials Database"}}, "values": {"exfoliation_energy_meV_per_Å2": 14.9, "exfoliation_energy_meV_per_atom": 57, "layer_band_gap_eV": 0.55, "layer_gap_is_direct": null, "layer_least_direct_gap_eV": 0.59, "layer_least_direct_gap_at": "k = (0.5, 0)", "layer_band_gap_hse06_eV": 1.63, "layer_band_gap_with_spin_orbit_eV": 0.53, "layer_ionisation_energy_eV": 6.89, "layer_electron_affinity_eV": 6.34, "layer_magnetic_order": "antiferromagnetic", "layer_thickness_between_outermost_nuclei_Å": 3.32, "layer_strain_when_freed_percent": {"least": -0.4, "greatest": 0.0}, "layer_spacing_in_the_crystal_Å": 5.77, "shortest_contact_between_layers_Å": 3.47}, "ground_state": {"method": "r²SCAN+rVV10", "program": "dft", "energy_above_hull_meV_per_atom": 0, "magnetic_order": "antiferromagnetic"}, "notes_on_the_results": {"notes": ["The layer's gap comes out indirect, with its valence top at k = (0.5, 0) and its conduction bottom at Γ, but by under 0.1 eV, too little for the method to settle.", "In HSE06, by the DFT code, at the same positions and without spin–orbit coupling, the layer's gap is 1.63 eV. The crystal's gap in HSE06 is 1.53 eV.", "In the DFT code's r²SCAN+rVV10, the layer's gap is 0.53 eV with spin–orbit coupling and 0.55 eV without. The run with the coupling was started with the spins along the layer's normal.", "The cell given is the layer's magnetic one, with 2 times the area of its chemical cell."]}, "run_times": {"this_property": ["r²SCAN+rVV10 single point, 8 runs (14 atoms, spin-polarised): from 7 s (25 k-points, cell with vacuum) to 17 s (175 k-points) on 16 vCPUs (AMD EPYC), summing to 94 s.", "r²SCAN+rVV10 relaxation in a fixed cell, 4 runs (14 atoms, 25 k-points, spin-polarised, cell with vacuum, 4 steps): 9 to 15 s each on 16 vCPUs, summing to 48 s.", "r²SCAN+rVV10 single point with band energies, 5 runs (14 atoms, spin-polarised, cell with vacuum): from 16 s (25 k-points, bands at 32 k-points) to 57 s (25 k-points, bands at 67 k-points) on 16 vCPUs, summing to 2.3 min.", "HSE06 single point with band energies (14 atoms, 9 k-points, bands at 8 k-points, spin-polarised, cell with vacuum): 2.2 min on 32 vCPUs (Intel Xeon).", "HSE06 single point with band energies (14 atoms, 36 k-points, bands at 5 k-points, spin-polarised): 26 s on 16 vCPUs (AMD EPYC).", "r²SCAN+rVV10+SOC single point with band energies (14 atoms, 16 k-points, bands at 11 k-points, cell with vacuum): 26 s on 16 vCPUs (AMD EPYC).", "Together these used 2.7 vCPU-hours."]}}